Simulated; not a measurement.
{"formula": "ZnZrN2", "space_group": "P3m1", "property": "point defect", "of": {"defect": "interstitial Zr"}, "method": {"name": "HSE06 supercell at one k-point, with the atoms held where r²SCAN left them after a search in PBEsol, and corrected for its size", "program": "VASP 6.6.1, with our DFT code for the band gap and the permittivities, and pydefect 0.10.1 for the correction", "known_error": "This sort of defect wasn't checked systematically, but donors' levels deeper than 0.1 eV were 0.3 eV from measured ones on average, and anion vacancies' 0.5 eV."}, "notes": ["Charges from +4 to −2 were calculated, in a supercell of 72 atoms whose images lie 9.8 Å apart. There, at one mean-value k-point, away from Γ, VASP relaxed 14 defect structures with PBEsol, and then, with r²SCAN, the best at each charge that the defect held. A relaxation stops, often at its first step in the second functional, once it is predicted to gain under 4 meV more in the first or 8 meV in the second, and that gain is counted. One that runs out of steps may have up to 50 meV left. The size correction (after Kumagai and Oba) uses a static permittivity of 14 to 48 by axis.", "Where Zr has a partly filled d or f shell, its levels are less sure, since its structures and spins come from semilocal functionals, and a hybrid too can misplace such a shell.", "Each charge's spin was chosen at a k-point that splits degenerate levels, and in PBEsol unless another came close there, so a higher one may be the true one. Only its likeliest places were calculated, so a lower one may have been missed. Only the nearest neighbours are listed, so longer bonds may be left out.", "The remaining notes are on the crystal's structure and ground state.", "The gap in r²SCAN is typically 20 to 30% too narrow, by our tests."], "caution": "Some of these results are doubtful; see the notes after them.", "values": {"host_band_gap_eV": 3.21, "stable_charges": [4, 3, 2, 1, 0, -1, -2], "transition_levels": [{"charges": "+4/+3", "above_valence_band_eV": 2.1, "below_conduction_band_eV": 1.11}, {"charges": "+3/+2", "above_valence_band_eV": 2.25, "below_conduction_band_eV": 0.95}, {"charges": "+2/+1", "above_valence_band_eV": 2.29, "below_conduction_band_eV": 0.92}, {"charges": "+1/0", "above_valence_band_eV": 2.4, "below_conduction_band_eV": 0.81}, {"charges": "0/-1", "above_valence_band_eV": 2.56, "below_conduction_band_eV": 0.65}, {"charges": "-1/-2", "above_valence_band_eV": 2.71, "below_conduction_band_eV": 0.5}]}, "structure": {"cell": {"a": 3.279, "c": 5.274}, "sites": [["Zn", "1a", 0, 0, 0], ["Zr", "1b", "1/3", "2/3", 0.4479], ["N", "1a", 0, 0, 0.6332], ["N", "1c", "2/3", "1/3", 0.1898]], "relaxed_in": "r²SCAN", "starting_structure": "a calculated one from the Materials Project"}, "ground_state": {"method": "r²SCAN", "program": "our DFT code", "energy_above_hull_meV_per_atom": 0, "magnetic_order": "none"}, "notes_on_the_results": {"notes": ["VASP then ran HSE06 on eight of the defect's structures and on the perfect cell, with the atoms held. Those are the states that were stable in r²SCAN or might become so, with any other spin that lay lowest in PBEsol but that neither of the two could hold, and the hybrid hasn't tested any other charge. The valence-band top is the perfect cell's highest level, moved by r²SCAN's step from its k-point to the true top, and the gap of 3.2 eV is HSE06's by our DFT code.", "As the Fermi level rises through the gap, the defect's charge goes from +4 to +3, then +2, then +1, then 0, then −1, then −2. (+4/+3) lies 2.10 eV above the valence-band top and 1.11 eV below the conduction-band bottom. (+3/+2) lies 2.25 eV above the valence-band top and 0.95 eV below the conduction-band bottom. (+2/+1) lies 2.29 eV above the valence-band top and 0.92 eV below the conduction-band bottom. (+1/0) lies 2.40 eV above the valence-band top and 0.81 eV below the conduction-band bottom. (0/−1) lies 2.56 eV above the valence-band top and 0.65 eV below the conduction-band bottom. (−1/−2) lies 2.71 eV above the valence-band top and 0.50 eV below the conduction-band bottom.", "Counting from the valence-band top, the study from r²SCAN's energies, in the same gap, has (+4/+3) at 2.06 eV; (+3/+2) at 2.18 eV; (+2/+1) at 2.23 eV; (+1/0) at 2.34 eV; (0/−1) at 2.49 eV; (−1/−2) at 2.62 eV. Not all of that study's levels are settled.", "At a charge of +4, it has 4 N at 1.98 to 2.07 Å, and 3 Zn atoms have moved 0.7 Å away from it. At a charge of +3, with one unpaired electron and 63% of the atoms' spin on four Zr, it has 4 N at 2.01 to 2.08 Å, and 3 Zn atoms have moved 0.7 Å away from it. At a charge of +2, it has 4 N at 2.01 to 2.10 Å, and 3 Zn atoms have moved 0.7 to 0.8 Å away from it. At a charge of +1, with one unpaired electron and 63% of the atoms' spin on four Zr, it has 4 N at 2.02 to 2.12 Å, and 3 Zn atoms have moved 0.7 Å away from it. At a charge of 0, it has 4 N at 2.02 to 2.16 Å, and 3 Zn atoms have moved 0.7 Å away from it.", "At a charge of +4, HSE06 leaves a force of 0.7 eV/Å, net of any in the perfect cell, on an atom, so that state might gain up to some tenths of an eV by relaxing.", "In r²SCAN another spin lay about as low at a charge of 0. The hybrid may not have been run with that spin, so such a charge may be more stable than it seems here.", "The charges +3, +2, +1, 0 and −1 are stable by 0.08 eV at most, which is within this method's error, so they may not all be stable. HSE06 often makes so wide a gap too narrow, by a few tenths of an eV or, in the widest, by over 2 eV, so levels may lie further from one edge or both than is given, and one just inside the true gap may be missed."]}, "run_times": {"this_property": ["Our DFT code, r²SCAN single point (4 atoms, 240 k-points): 5 s on 4 vCPUs (AMD EPYC).", "Our DFT code, HSE06 single point with band energies, 2 runs (4 atoms, 240 k-points): 15 s (bands at 1 k-point) and 16 s (bands at 2 k-points) on 16 vCPUs (AMD EPYC).", "Our DFT code, r²SCAN single point with band energies (4 atoms, 450 k-points, bands at 4 k-points): 5 s on 4 vCPUs (AMD EPYC).", "Our DFT code, r²SCAN DFPT Γ-point phonons, permittivity and Born charges with their ground state (4 atoms, 240 k-points, further k-points of its own for the field's response): 20 s on 4 vCPUs (AMD EPYC).", "pydefect, finite-size charge corrections, 27 runs: 2 to 4 s each on 4 vCPUs, summing to 73 s.", "Its runs, timed or not, include those on the perfect crystal, and the semilocal search for the defect's structures."]}}